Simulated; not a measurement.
{"formula": "Cd4SeF6", "space_group": "R-3m", "property": "spin–orbit splittings at the band edges", "method": {"name": "r²SCAN with spin–orbit coupling", "program": "dft", "known_error": "In our tests on 11 semiconductors with no atom heavier than tellurium, r²SCAN's split-off energies were typically 5% under the measured ones (in Carrier and Wei, arXiv:cond-mat/0403409), while its gaps are usually too narrow, and its spin splittings have had only one test against measurement (Sakano et al., arXiv:1205.3005)."}, "notes": ["The bands, and so the gap, were made self-consistent with spin–orbit coupling, with no atom moved.", "The crystal has an inversion, which with time reversal keeps every level twofold, so no band's spins are split.", "Coordinates of k are in the reciprocal axes of the conventional cell."], "caution": "The crystal's structure or ground state is in some doubt; see the notes after the results.", "values": {"r²SCAN_gap_without_the_coupling_eV": 0.69, "r²SCAN_gap_with_the_coupling_eV": 0.56, "valence_top_at": "zone-boundary point k = (0, 0, 1.5)", "conduction_bottom_at": "Γ", "valence_spin_splitting_meV": 0, "valence_spin_splitting_coefficient_α_eV_Å": 0, "conduction_spin_splitting_meV": 0, "conduction_spin_splitting_coefficient_α_eV_Å": 0}, "structure": {"cell": {"a": 3.891, "c": 37.386}, "sites": [["Cd", "6c", 0, 0, 0.2071], ["Cd", "6c", 0, 0, 0.3773], ["Se", "3a", 0, 0, 0], ["F", "6c", 0, 0, 0.1459], ["F", "6c", 0, 0, 0.2677], ["F", "6c", 0, 0, 0.4389]], "relaxed_in": "r²SCAN", "starting_structure": "a calculated one from the Alexandria database"}, "ground_state": {"method": "r²SCAN", "program": "dft", "energy_above_hull_meV_per_atom": 34, "magnetic_order": "none"}, "notes_on_the_results": {"notes": ["Without the coupling, neither edge is a threefold level that lies clear of the other bands, so no split-off energy is given.", "The remaining notes are on the crystal's structure and ground state.", "Learned potentials relaxed some other structures of this formula and put them higher, and DFT didn't calculate them, so one may still be lower.", "At its size, the gap in r²SCAN is typically 20 to 40% too narrow, by our tests, and can be under half the real one."]}, "run_times": {"this_property": ["r²SCAN+SOC single point with band energies (11 atoms, 98 k-points, with a search for the band edges over many further k-points): 11 s on 16 vCPUs (Intel Xeon)."]}}